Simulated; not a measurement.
{"formula": "EuCo2Al9", "space_group": "P6/mmm", "property": "magnetic ground state among collinear orders", "method": {"name": "r²SCAN", "program": "dft", "known_error": "On compounds whose moments are Eu's in our tests, it told rightly whether a magnet has a net moment or is an antiferromagnet in 40 of 65, gave a net moment to 25 of the 51 antiferromagnets, and gave moments to all 6 that have no magnetic order. Its competing phases and elements may have used one too. Put on one zero, their energies agreed within 0.13 meV per atom in nine of ten, but about one magnetic run in fifty ended in another state."}, "notes": ["The moments are spins alone, and a site's is that within a sphere whose radius is about 0.4 of its atom's shortest bond.", "The polarisation is averaged over about 0.1 eV.", "Eu's filled 4f levels lie too high, and can add states of one spin at the Fermi level, so the polarisation may be far too large.", "r²SCAN puts Eu's filled 4f levels too high, which narrows the gap of a compound of divalent Eu or closes it, and its volume can be 5% too small.", "r²SCAN can choose the wrong magnetic order in a metal."], "caution": "Some of these results are doubtful; see the notes after them.", "structure": {"cell": {"a": 7.818, "c": 3.882}, "sites": [["Eu", "1a", 0, 0, 0], ["Co", "2c", "1/3", "2/3", 0], ["Al", "3f", 0.5, 0, 0], ["Al", "6m", 0.2141, 0.4282, 0.5]], "relaxed_in": "r²SCAN", "starting_structure": "a measured one from the Crystallography Open Database"}, "values": {"magnetic_order": "ferromagnetic", "kind_of_order_is_decided_in_this_method": false, "net_moment_μB_per_formula_unit": 6.97, "magnetisation_T": 0.4, "site_moments_μB": {"Eu": 6.92}, "spin_polarisation_at_fermi_level_percent": 23, "list_of_orders": [{"order": "spins opposed in none of the Eu–Eu pairs at 3.88 Å and 2/3 at 7.82 Å", "energy_meV_per_magnetic_atom": -0.7}, {"order": "parallel spins", "energy_meV_per_magnetic_atom": 0}, {"order": "spins opposed in all of the Eu–Eu pairs at 3.88 Å and 2/3 at 7.82 Å", "energy_meV_per_magnetic_atom": 0.2}, {"order": "spins opposed in all of the Eu–Eu pairs at 3.88 Å and none at 7.82 Å", "energy_meV_per_magnetic_atom": 3.3}]}, "ground_state": {"method": "r²SCAN", "program": "dft", "energy_above_hull_meV_per_atom": 0}, "notes_on_the_results": {"notes": ["By their coarse meshes of k-points, the list's energies can be several meV off.", "The magnetic order is undecided, since the lowest states are too close to rank with confidence. One of them has opposed spins and no net moment, and the values are for another.", "No state is clearly lower than this one, of those found from four collinear starts. The list's distances and energies, per Eu, are from rougher runs with fewer k-points, on the structure relaxed from parallel spins. With the full k-points, and relaxed only where that promised a gain, the best other state lies 0.3 meV per Eu lower. That is so slight that parallel spins are shown by convention."]}}